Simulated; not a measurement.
{"formula": "K2PaPo3", "space_group": "C2/m", "property": "magnetic ground state among collinear orders", "method": {"name": "r²SCAN+rVV10", "program": "dft", "known_error": "On compounds of Ce, Yb and the actinides in our tests, it told rightly whether a magnet has a net moment or is an antiferromagnet in 29 of 41, and gave moments to 30 of 43 that have no magnetic order."}, "notes": ["The moments are spins alone, and a site's is that within a sphere whose radius is about 0.4 of its atom's shortest bond.", "The values with spin–orbit coupling rest on a further run, with no atom moved and the spins started along c. All the others leave it out.", "Nearly all the compounds of Po from which the hull is built are copies of like elements' compounds, so a missing competing phase is likelier than usual.", "Few compounds of Pa have been made, so a missing competing phase is likelier than usual.", "A partly filled 5f shell has several states in r²SCAN, and a calculation can end in one that is up to 0.1 eV per atom above the lowest, with another gap and another ranking of the magnetic orders.", "The moments on protactinium are the spins alone, without the orbital moment, which opposes the spin and is usually as large or larger. The real moments on protactinium, and their order, may be quite different, or they may vanish.", "The fillings of the 5f orbitals in these states weren't compared, so some of the difference between them may not be a coupling of the spins.", "With moments on an open 5f shell, the gap in r²SCAN+rVV10 was typically one to two thirds of HSE06's in our tests, both without spin–orbit coupling, which may narrow them.", "With spin–orbit coupling a gap in r²SCAN+rVV10 is usually too narrow, so it needn't be nearer the real one than the gap without."], "caution": "Some of these results are doubtful; see the notes after them.", "structure": {"cell": {"a": 8.247, "b": 14.282, "c": 8.652, "beta": 108.62}, "sites": [["K", "2a", 0, 0, 0], ["K", "2d", 0, 0.5, 0.5], ["K", "4g", 0, 0.3452, 0], ["Pa", "4h", 0, 0.1683, 0.5], ["Po", "4i", 0.2107, 0, 0.7161], ["Po", "8j", 0.2435, 0.1815, 0.2783]], "relaxed_in": "r²SCAN+rVV10", "starting_structure": "a guess, made by putting other elements into another crystal's structure, with its cell estimated from like compounds, by learned potentials and a fit to DFT's volumes"}, "values": {"magnetic_order": "antiferromagnetic", "kind_of_order_is_decided_in_this_method": true, "net_moment_μB_per_formula_unit": 0.0, "site_moments_μB": {"Pa": [1.12, -1.12]}, "with_spin_orbit": {"sizes_of_spin_moments_μB": {"Pa": 1.04}}, "without_it_on_the_same_k_points": {"sizes_of_spin_moments_μB": {"Pa": 1.12}}, "list_of_orders": [{"order": "the ground state's order (spins opposed in all of the Pa–Pa pairs at 4.72 Å and none at 8.70 Å)", "energy_meV_per_magnetic_atom": -190}, {"order": "spins opposed in all of the Pa–Pa pairs at 4.72 Å and all at 8.70 Å", "energy_meV_per_magnetic_atom": -190}, {"order": "spins opposed in 2/3 of the Pa–Pa pairs at 4.72 Å and none at 8.70 Å", "energy_meV_per_magnetic_atom": -188}, {"order": "spins opposed in 2/3 of the Pa–Pa pairs at 4.72 Å and all at 8.70 Å", "energy_meV_per_magnetic_atom": -187}, {"order": "parallel spins", "energy_meV_per_magnetic_atom": 0}]}, "ground_state": {"method": "r²SCAN+rVV10", "program": "dft", "energy_above_hull_meV_per_atom": 0}, "notes_on_the_results": {"notes": ["By their coarse meshes of k-points, the list's energies can be several meV off.", "Spins are opposed in all of the Pa–Pa pairs at 4.74 Å and in all at 4.81 Å. The spins form alternating (010) layers, 2.3 to 4.8 Å apart.", "This is the lowest state found from 13 collinear starts. The list's distances and energies, per Pa, are from rougher runs with fewer k-points, on the structure relaxed from parallel spins. With the two compared states relaxed and with the full k-points, this state lies 196 meV per Pa below parallel spins. The list leaves out further states, from −8.0 up. In the list, the state at 0 is a metal."]}}